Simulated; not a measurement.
{"formula": "TiO2", "space_group": "Pnma", "property": "electric field gradients and quadrupole couplings", "method": {"name": "r²SCAN", "program": "dft", "known_error": "In our tests on 74 crystals, 83 quadrupole couplings of various elements lay typically 10% from the measured ones, and within 25% four times in five, though small ones can be far off."}, "notes": ["The gradients are for atoms at rest. Vzz is the tensor's principal value of largest size. A coupling is the size of eQVzz/h, for the isotope's tabulated quadrupole moment Q (Stone, IAEA, INDC(NDS)-0833, 2021). A site's number counts its element's sites in the structure's order.", "The remaining notes are on the crystal's structure and ground state.", "A crystal with this formula and space group has been made, but this one began from another, predicted structure, and needn't have the same arrangement of atoms.", "The gap in r²SCAN is typically 20 to 30% too narrow, by our tests."], "caution": "Some of these results are doubtful; see the notes after them.", "values": {"sites": {"Ti1": {"Vzz_1e21_V_per_m2": -2.44, "asymmetry": 0.7, "Vzz_axis": "along b", "isotope": "49Ti", "quadrupole_coupling_size_MHz": 14.5, "highest_NQR_line_MHz": 2.96}, "Ti2": {"Vzz_1e21_V_per_m2": -2.16, "asymmetry": 0.07, "Vzz_axis": "along b", "isotope": "49Ti", "quadrupole_coupling_size_MHz": 12.9, "highest_NQR_line_MHz": 2.76}, "O1": {"Vzz_1e21_V_per_m2": -2.72, "asymmetry": 0.32, "isotope": "17O", "quadrupole_coupling_size_MHz": 1.69, "highest_NQR_line_MHz": 0.496}, "O2": {"Vzz_1e21_V_per_m2": 2.66, "asymmetry": 0.9, "isotope": "17O", "quadrupole_coupling_size_MHz": 1.65, "highest_NQR_line_MHz": 0.443}, "O3": {"Vzz_1e21_V_per_m2": -2.1, "asymmetry": 0.55, "isotope": "17O", "quadrupole_coupling_size_MHz": 1.3, "highest_NQR_line_MHz": 0.371}, "O4": {"Vzz_1e21_V_per_m2": 0.84, "asymmetry": 0.05, "isotope": "17O", "quadrupole_coupling_size_MHz": 0.519, "highest_NQR_line_MHz": 0.156}}}, "structure": {"cell": {"a": 18.728, "b": 2.96, "c": 4.691}, "sites": [["Ti", "4c", 0.0697, 0.25, 0.0536], ["Ti", "4c", 0.3114, 0.25, 0.0521], ["O", "4c", 0.1404, 0.25, 0.3444], ["O", "4c", 0.2378, 0.25, 0.7235], ["O", "4c", 0.3841, 0.25, 0.3354], ["O", "4c", 0.4823, 0.25, 0.7085]], "relaxed_in": "r²SCAN", "starting_structure": "a calculated one from the Materials Project"}, "ground_state": {"method": "r²SCAN", "program": "dft", "energy_above_hull_meV_per_atom": 39, "magnetic_order": "none"}, "notes_on_the_results": {"notes": ["Where the asymmetry is near 1, Vzz's sign and axis say little.", "The remaining notes are on the crystal's structure and ground state.", "The crystal lies 39 meV per atom above another structure of this formula, a measured one (COD 7206075) in space group I4_1/amd."]}, "run_times": {"this_property": ["r²SCAN single point with electric field gradients (24 atoms, 140 k-points): 25 s on 4 vCPUs (AMD EPYC)."]}}